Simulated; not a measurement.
{"formula": "BaTi2O5", "space_group": "Pnma", "property": "point defect", "of": {"defect": "interstitial H"}, "method": {"name": "r²SCAN supercell at one k-point, searched from several starting structures in PBEsol, corrected for its size, and set against HSE06's band edges", "program": "VASP 6.6.1, with our DFT code for the band edges and the permittivity, and pydefect 0.10.1 for the correction", "known_error": "This sort of defect wasn't checked systematically, but donors' levels deeper than 0.1 eV were 0.4 eV from measured ones on average, and anion vacancies' 0.6 eV; formation energies were 0.5 eV off for Schottky and Frenkel pairs, nearly all in halides, and a like calculation of neutral oxygen vacancies was 0.8 eV off."}, "notes": ["Charges from +1 to −1 were calculated, in a supercell of 96 atoms whose images lie 10.3 Å apart. There, at one mean-value k-point, away from Γ, VASP relaxed eleven defect structures with PBEsol, and then, with r²SCAN, the best at each charge that the defect held. A relaxation stops, often at its first step in the second functional, once it is predicted to gain under 4 meV more in the first or 8 meV in the second, and that gain is counted. One that runs out of steps may have up to 50 meV left. The size correction (after Kumagai and Oba) uses a static permittivity of 15 to 25 by axis.", "The remaining notes are on the crystal's structure and ground state.", "In a wide-gap oxide of Ti, V, Nb, Ta, Mo or W, the gap in r²SCAN is typically 0 to 15% below the measured edge of absorption, by our tests."], "caution": "Some of these results are doubtful; see the notes after them.", "values": {"host_band_gap_eV": 4.54, "stable_charges": [1, 0, -1], "transition_levels": [{"charges": "+1/0", "above_valence_band_eV": 3.77, "below_conduction_band_eV": 0.76, "kind": "electron localised at the defect"}, {"charges": "0/-1", "above_valence_band_eV": null, "below_conduction_band_eV": null}], "formation_energy_with_fermi_level_at_valence_band_top_eV": {"+1": -2.15, "0": 1.62, "-1": 5.95}, "formation_energy_with_fermi_level_in_mid_gap_eV": 0.11, "growth_for_these_energies": {"favours_the_defect": "most", "chemical_potentials_from_elements_at_0_K_eV": {"H": -0.71}, "in_equilibrium_with": ["H₂ gas at 1000 K and 1 bar"]}, "unpaired_electrons": {"+1": 0, "0": 1, "-1": 0}, "capture_of_a_carrier": {"charge_before": 0, "captures": "hole", "zero_phonon_line_eV": 3.77, "relaxation_energy_eV": 0.77, "mean_phonon_energy_meV": 86, "huang_rhys_factor": 9.0, "classical_barrier_to_nonradiative_capture_eV": 2.92, "emission_peak_if_radiative_eV": 3.0, "emission_width_at_300_K_eV": 0.63}}, "structure": {"cell": {"a": 10.304, "b": 3.919, "c": 10.913}, "sites": [["Ba", "4c", 0.05, 0.25, 0.177], ["Ti", "4c", 0.1468, 0.25, 0.5923], ["Ti", "4c", 0.2662, 0.25, 0.8974], ["O", "4c", 0.0996, 0.25, 0.9246], ["O", "4c", 0.1992, 0.25, 0.417], ["O", "4c", 0.2654, 0.25, 0.7201], ["O", "4c", 0.3258, 0.25, 0.0694], ["O", "4c", 0.4893, 0.25, 0.8508]], "relaxed_in": "r²SCAN", "starting_structure": "a calculated one from the Materials Project"}, "ground_state": {"method": "r²SCAN", "program": "our DFT code", "energy_above_hull_meV_per_atom": 1, "magnetic_order": "none"}, "notes_on_the_results": {"notes": ["Aligned by the mean electrostatic potential, HSE06's valence-band top lies 0.69 eV below r²SCAN's, and its conduction-band bottom 0.57 eV above r²SCAN's, whose gap is 3.28 eV with the supercell's settings. Unless it is said below, a deep level stays put while those edges move, so its depth changes by that edge's shift.", "At the level (+1/0) the electron is localised on a single Ti (one with 6 O neighbours). Its energy is taken from the orbital that it fills, in the distorted cell with that orbital empty, since r²SCAN would spread it out, and moves with the conduction-band bottom from r²SCAN to HSE06. The level (0/−1) isn't settled, since if the localised electron comes out too deep, it comes out too near the conduction band. The crossing (+1/−1) doesn't depend on that, and lies 4.05 eV above the valence-band top.", "At a charge of +1, it has 1 O at 0.97 Å. At a charge of −1, it has 1 Ti at 1.91 Å, 2 O at 2.26 to 2.32 Å and 2 Ba at 2.49 Å. At a charge of 0 the defect has the localised electron. 82% of its orbital is on one Ti. The Ti's 6 bonds to O, of 1.91 to 2.04 Å, lengthen by between 0.02 and 0.10 Å.", "At a charge of 0 the defect can capture a hole from the valence-band top, which frees 3.77 eV. The atoms then move, by 1.4 amu^½ Å in mass-weighted distance, and give 0.77 eV to phonons, so the emission peaks at 3.00 eV. Of that relaxation, 0.30 eV is the correction for the cell's size, mostly for the ions' polarisation beyond it. The motion and its forces are only those within the cell. By the forces that set off that motion, the phonons' mean energy is 86 meV, and so the Huang–Rhys factor is 9.0. That makes the band 0.60 eV wide at half its height in the cold, and 0.63 eV at 300 K. The two states' parabolas cross 2.9 eV up, which is the classical barrier to capture without light. Any error in HSE06's gap passes into these energies. Stiff modes rule the phonons' mean energy, so the Huang–Rhys factor is a lower bound. The hole is taken from its band's edge, though by this method it first traps itself in this crystal, by 0.64 eV, which would lower the zero-phonon line by as much. In our tests in GaN, this method's emission peaks were 0.15 to 0.9 eV too low.", "By this method an electron also traps itself in the perfect crystal, by perhaps 0.26 eV, so no more than the rest of its depth binds it to the defect.", "These numbers aren't settled, and are only for information. Counted from the valence-band top, the runs put the level (0/−1) at 4.34 eV.", "H₂ is taken as no richer than at 1000 K and 1 bar, and all else is at 0 K. Steam and hydrogen's other gaseous compounds are counted only as solids at 0 K, so in a crystal that hydrogen reduces easily the true formation energy is higher. With the Fermi level less than 2.15 eV above the valence-band top its energy is below zero, so it would form until it had pushed the Fermi level back.", "The charge 0 is stable by only 0.28 eV, which is within this method's error, so it may not be stable at all. Only its likeliest places were calculated, so a lower one may have been missed. Only the nearest neighbours are listed, so longer bonds may be left out. In such a compound of Ti, HSE06's gap may be too wide as well as too narrow, and the levels' depths err with it. The edges' error also passes into the formation energies of charged states, and of those with a shallow or localised carrier."]}, "run_times": {"this_property": ["Our DFT code, r²SCAN single point (32 atoms, 24 k-points): 22 s on 4 vCPUs (AMD EPYC).", "Our DFT code, HSE06 single point with band energies (32 atoms, 12 k-points, bands at 1 k-point): 1.8 min on 16 vCPUs (AMD EPYC).", "Our DFT code, r²SCAN single point with band energies (32 atoms, 48 k-points, bands at 4 k-points): 11 s on 16 vCPUs (AMD EPYC).", "Our DFT code, r²SCAN DFPT Γ-point phonons, permittivity and Born charges with their ground state (32 atoms, 24 k-points, further k-points of its own for the field's response): 1.7 min on 16 vCPUs (AMD EPYC).", "pydefect, finite-size charge corrections, 17 runs: 2 to 5 s each on 4 vCPUs, summing to 43 s.", "Its runs, timed or not, include those on the perfect crystal, and any on an element, but not those behind its hull of competing phases."]}}